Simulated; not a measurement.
{"formula": "Sr2FeNbO6", "space_group": "Fm-3m", "property": "band gap", "method": {"name": "HSE06, without phonons or spin–orbit coupling", "program": "dft", "known_error": "In our tests on 44 magnetic insulators of 3d metals, HSE06 missed the measured gap, mostly an edge of absorption, by 0.7 eV on average, and was usually too wide."}, "notes": ["Whether the gap is direct is judged in the zone of the magnetic cell, which is twice as large as the crystal's primitive cell and folds its bands.", "Excitations within a partly filled d shell can absorb light far below this gap.", "The remaining notes are on the crystal's structure and ground state.", "The crystal lies 7 meV per atom above another structure of this formula, one from OQMD in space group I4/m.", "r²SCAN+U can choose the wrong magnetic order, or give one to a crystal that really has none."], "values": {"band_gap_eV": 3.51, "gap_type": "indirect", "least_direct_gap_eV": 3.56, "sizes_of_the_largest_moments_within_atomic_spheres_μB": {"Fe": 4.05}}, "measured": ["Measured: band gap 2.06 eV (cubic double perovskite)."], "structure": {"cell": {"a": 7.959}, "sites": [["Sr", "8c", 0.25, 0.25, 0.25], ["Fe", "4a", 0, 0, 0], ["Nb", "4b", 0.5, 0.5, 0.5], ["O", "24e", 0.2518, 0, 0]], "relaxed_in": "r²SCAN+U (U = 2.5 eV on Fe)", "starting_structure": "a calculated one from the Materials Project"}, "ground_state": {"method": "r²SCAN+U", "program": "dft", "energy_above_hull_meV_per_atom": 7, "band_gap_eV": 2.59, "magnetic_order": "antiferromagnetic"}, "run_times": {"this_property": ["HSE06 single point with band energies (20 atoms, 32 k-points, bands at 1 k-point, spin-polarised): 32 s on 16 vCPUs (AMD EPYC)."]}}